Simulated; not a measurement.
{"series": "Fluorite oxides with 4 B on cation sites and 2 anion vacancies, in a cell of 32 formula units, stress-free", "what_changes": "the host", "about": "These values are gathered from the members' own records, and the series may have further members that aren't given here. A pair of members is compared in the methods that have both. The methods disagree on it if two put it in opposite orders, each by more than any stated margin, and it's otherwise too close to tell if one is within that margin. Signs are counted likewise. A percentage is null where the mean size is within the margin. Agreement between methods doesn't show that they're right.", "quantities": [{"quantity": "the monoclinic (P2₁/c) phase's energy over the polar phase's, in meV per formula unit", "methods_and_checks": ["DFT, from structures that the learned potential PET-MAD proposed. Each semilocal functional has its own relaxations, and any other method is a single point on those of r²SCAN+rVV10. The nearest checks against measurements follow, for r²SCAN+rVV10. The tetragonal phase's energy over the monoclinic's at 0 K, against the heats of that change in hot HfO2 and ZrO2: 28% too high on 2 values (mark 30%); the change is 98% off. This missed our marks. Whether the dopants with which one lab found a high remanent polarisation (Y, La, Sr, Ba, Nd, Sm and Er) favour polar over monoclinic HfO2, at 6.25%, more than those with a low one (Al, Ga, In, Mg, Co and Ni): 42 of 42 pairs go the right way. This met our marks. The order within either group wasn't tested. Which way HfO2's phases move with more Y, Sr, Ba, Mg or Ce, against experiment: 5 of 6 go the right way. This met our marks. The wrong one is Mg's."], "members": [{"member": "Hf0.5Zr0.5O2", "r²SCAN": -67.8, "PBEsol": -65.5, "LDA": -54.7, "HSE06": -79.3}, {"member": "HfO2", "r²SCAN": -75.8, "PBEsol": -72.1, "LDA": -62.6, "HSE06": -85.0}, {"member": "ZrO2", "note": "The polar phase isn't kept in r²SCAN. Its own record lists a doubt. The cell that is listed as the polar phase is strongly distorted, and lies 26% of the way to the tetragonal phase.", "PBEsol": -57.8, "LDA": -45.2, "HSE06": -72.0}]}, {"quantity": "the tetragonal (P4₂/nmc) phase's energy over the polar phase's, in meV per formula unit", "methods_and_checks": ["DFT, from structures that the learned potential PET-MAD proposed. Each semilocal functional has its own relaxations, and any other method is a single point on those of r²SCAN+rVV10. The nearest checks against measurements follow, for r²SCAN+rVV10. The tetragonal phase's energy over the monoclinic's at 0 K, against the heats of that change in hot HfO2 and ZrO2: 28% too high on 2 values (mark 30%); the change is 98% off. This missed our marks. Whether the dopants with which one lab found a high remanent polarisation (Y, La, Sr, Ba, Nd, Sm and Er) favour polar over monoclinic HfO2, at 6.25%, more than those with a low one (Al, Ga, In, Mg, Co and Ni): 42 of 42 pairs go the right way. This met our marks. The order within either group wasn't tested. Which way HfO2's phases move with more Y, Sr, Ba, Mg or Ce, against experiment: 5 of 6 go the right way. This met our marks. The wrong one is Mg's."], "members": [{"member": "Hf0.5Zr0.5O2", "note": "A cell that was begun as the Pbcn phase ended nearest to the tetragonal one, 46.9 meV per formula unit lower in r²SCAN+rVV10, and isn't counted. Its own record lists a doubt. The cell that is listed as tetragonal is so only on average. It has distorted with the cell's own period, and only 19% of the Hf and Zr that could have eight bonds keep them. An undistorted tetragonal phase would lie higher. In PBEsol, the tetragonal phase distorted past our own limits for counting it as that phase.", "r²SCAN": 79.2, "LDA": 51.4, "HSE06": 90.5}, {"member": "HfO2", "note": "Its own record lists a doubt. The cell that is listed as tetragonal is so only on average. It has distorted with the cell's own period, and only 33% of the Hf and Zr that could have eight bonds keep them. An undistorted tetragonal phase would lie higher. In r²SCAN, the tetragonal phase distorted past our own limits for counting it as that phase. In PBEsol, the tetragonal phase distorted past our own limits for counting it as that phase.", "LDA": 52.5, "HSE06": 90.6}, {"member": "ZrO2", "note": "The polar phase isn't kept in r²SCAN. A cell that was begun as the Pbcn phase ended nearest to the tetragonal one, 9.9 meV per formula unit lower in r²SCAN+rVV10, and isn't counted. Its own record lists a doubt. The cell that is listed as the polar phase is strongly distorted, and lies 26% of the way to the tetragonal phase. The cell that is listed as tetragonal is so only on average. It has distorted with the cell's own period, and only 29% of the Hf and Zr that could have eight bonds keep them. An undistorted tetragonal phase would lie higher. In r²SCAN, the tetragonal phase distorted past our own limits for counting it as that phase. In PBEsol, the tetragonal phase distorted past our own limits for counting it as that phase.", "LDA": 30.2, "HSE06": 61.9}]}, {"quantity": "the polar phase's gap, in eV", "methods_and_checks": ["DFT, from structures that the learned potential PET-MAD proposed. Each semilocal functional has its own relaxations, and any other method is a single point on those of r²SCAN+rVV10. The gap counts a defect's level. The nearest checks against measurements follow. The HSE06 gap, against a film of Hf0.5Zr0.5O2: 6% too high on 1 value (mark 10%). This met our marks."], "members": [{"member": "Hf0.5Zr0.5O2", "r²SCAN+rVV10": 4.05, "r²SCAN": 4.12, "PBEsol": 3.58, "LDA": 3.56, "HSE06": 5.17}, {"member": "HfO2", "r²SCAN+rVV10": 4.32, "r²SCAN": 4.42, "PBEsol": 3.91, "LDA": 3.82, "HSE06": 5.48}, {"member": "ZrO2", "note": "The polar phase isn't kept in r²SCAN. Its own record lists a doubt. The cell that is listed as the polar phase is strongly distorted, and lies 26% of the way to the tetragonal phase.", "r²SCAN+rVV10": 4.12, "PBEsol": 3.66, "LDA": 3.63, "HSE06": 5.23}], "agreement": {"margin": 0.03, "all methods": {"on_each_member's_sign": {"agree": 3, "disagree": 0}, "on_each_pair's_order": {"agree": 3, "disagree": 0}}, "PBEsol against r²SCAN+rVV10": {"on_each_member's_sign": {"agree": 3, "disagree": 0}, "on_each_pair's_order": {"agree": 3, "disagree": 0}, "mean_difference": -0.447, "mean_absolute_difference_as_percent_of_the_mean_size": 10.7, "mean_absolute_difference_in_changes_between_members_as_percent_of_their_mean_size": 22.2}, "LDA against r²SCAN+rVV10": {"on_each_member's_sign": {"agree": 3, "disagree": 0}, "on_each_pair's_order": {"agree": 3, "disagree": 0}, "mean_difference": -0.493, "mean_absolute_difference_as_percent_of_the_mean_size": 11.8, "mean_absolute_difference_in_changes_between_members_as_percent_of_their_mean_size": 3.7}, "HSE06 against r²SCAN+rVV10": {"on_each_member's_sign": {"agree": 3, "disagree": 0}, "on_each_pair's_order": {"agree": 3, "disagree": 0}, "mean_difference": 1.13, "mean_absolute_difference_as_percent_of_the_mean_size": 27.1, "mean_absolute_difference_in_changes_between_members_as_percent_of_their_mean_size": 18.5}, "r²SCAN against r²SCAN+rVV10": {"on_each_member's_sign": {"agree": 2, "disagree": 0}, "on_each_pair's_order": {"agree": 1, "disagree": 0}, "mean_difference": 0.085, "mean_absolute_difference_as_percent_of_the_mean_size": 2.0, "mean_absolute_difference_in_changes_between_members_as_percent_of_their_mean_size": 11.1}}}, {"quantity": "the barrier to uniform reversal by the tetragonal structure, in meV per formula unit", "methods_and_checks": ["DFT, from structures that the learned potential PET-MAD proposed. Each semilocal functional has its own relaxations, and any other method is a single point on those of r²SCAN+rVV10. A barrier is its top over the starting state, so it leaves out the larger climb from any lower structure on the way. Barriers have no measured values. The nearest checks against measurements follow, for r²SCAN+rVV10. The steepest slope of a uniform reversal's energy against its polarisation, on the route where it's least, against the coercive fields along c of (111) HfO2 films with Ce, Y or Zr: 7.7 times as large on 5 values (mark 50%). This missed our marks. Films switch by nuclei and moving walls."], "members": [{"member": "Hf0.5Zr0.5O2", "r²SCAN+rVV10": 101.2, "r²SCAN": 100.7, "PBEsol": 98.4, "LDA": 93.9, "HSE06": 102.6}, {"member": "HfO2", "r²SCAN+rVV10": 110.7, "r²SCAN": 110.7, "PBEsol": 107.9, "LDA": 107.8, "HSE06": 110.8}, {"member": "ZrO2", "note": "The polar phase isn't kept in r²SCAN. Its own record lists a doubt. The cell that is listed as the polar phase is strongly distorted, and lies 26% of the way to the tetragonal phase. In r²SCAN+rVV10 the band by the tetragonal structure turns sharply at its highest image, which thus wasn't climbing when the band ended. So that barrier is only that image's height, and may be no saddle's.", "PBEsol": 64.2, "LDA": 56.2, "HSE06": 67.6}]}, {"quantity": "the barrier to uniform reversal across the cation planes, in meV per formula unit", "methods_and_checks": ["DFT, from structures that the learned potential PET-MAD proposed. Each semilocal functional has its own relaxations, and any other method is a single point on those of r²SCAN+rVV10. A barrier is its top over the starting state, so it leaves out the larger climb from any lower structure on the way. Barriers have no measured values. The nearest checks against measurements follow, for r²SCAN+rVV10. The steepest slope of a uniform reversal's energy against its polarisation, on the route where it's least, against the coercive fields along c of (111) HfO2 films with Ce, Y or Zr: 7.7 times as large on 5 values (mark 50%). This missed our marks. Films switch by nuclei and moving walls."], "members": [{"member": "Hf0.5Zr0.5O2", "note": "Its own record lists a doubt. In PBEsol the band across the cation planes settled on another way than in r²SCAN+rVV10, so its top (182.5 meV per formula unit) isn't counted as this route's barrier.", "r²SCAN+rVV10": 221.3, "r²SCAN": 228.7, "LDA": 228.7, "HSE06": 246.4}, {"member": "HfO2", "note": "Its own record lists a doubt. In PBEsol the band across the cation planes settled on another way than in r²SCAN+rVV10, so its top (212.6 meV per formula unit) isn't counted as this route's barrier.", "r²SCAN+rVV10": 232.7, "r²SCAN": 240.2, "LDA": 238.4, "HSE06": 257.0}, {"member": "ZrO2", "note": "The polar phase isn't kept in r²SCAN. Its own record lists a doubt. The cell that is listed as the polar phase is strongly distorted, and lies 26% of the way to the tetragonal phase.", "PBEsol": 213.5, "LDA": 219.1, "HSE06": 237.3}]}, {"quantity": "the barrier on the lowest free path found, in meV per formula unit", "methods_and_checks": ["DFT, from structures that the learned potential PET-MAD proposed. Each semilocal functional has its own relaxations, and any other method is a single point on those of r²SCAN+rVV10. A barrier is its top over the starting state, so it leaves out the larger climb from any lower structure on the way. On a free path the rows of atoms needn't reverse in step, so its barrier depends on the cell's size. The main method is r²SCAN+rVV10. The other methods have only the saddle that is highest in the main one. Barriers have no measured values. The nearest checks against measurements follow, for r²SCAN+rVV10. The steepest slope of a uniform reversal's energy against its polarisation, on the route where it's least, against the coercive fields along c of (111) HfO2 films with Ce, Y or Zr: 7.7 times as large on 5 values (mark 50%). This missed our marks. Films switch by nuclei and moving walls."], "members": [{"member": "Hf0.5Zr0.5O2", "note": "Not every route had a reversed state to search towards.", "r²SCAN+rVV10": 64.7, "r²SCAN": 62.9, "PBEsol": 61.7, "LDA": 62.5, "HSE06": 63.4}, {"member": "HfO2", "note": "Not every route had a reversed state to search towards. Its own record lists a doubt. The free path's top lies at 2.26 eV a cell in PET-MAD and 1.58 in r²SCAN+rVV10, where an atom has moved 0.70 Å from the path. So the search is a poor guide here, and it wasn't tested that this saddle still joins the two states.", "r²SCAN+rVV10": 49.2, "PBEsol": 48.4, "LDA": 49.1, "HSE06": 49.6}, {"member": "ZrO2", "note": "The polar phase isn't kept in r²SCAN. Not every route had a reversed state to search towards. Its own record lists a doubt. The cell that is listed as the polar phase is strongly distorted, and lies 26% of the way to the tetragonal phase. r²SCAN+rVV10 found no saddle near the free path's top, which was only relaxed across PET-MAD's path, and wasn't relaxed in other functionals. The free path's top lies at 2.00 eV a cell in PET-MAD and 1.79 in r²SCAN+rVV10, where an atom has moved 1.13 Å from the path. So the search is a poor guide here, and it wasn't tested that this saddle still joins the two states.", "HSE06": 62.3}]}, {"quantity": "the polarisation that reverses by the tetragonal structure, in μC/cm²", "methods_and_checks": ["DFT, from structures that the learned potential PET-MAD proposed. Each semilocal functional has its own relaxations, and any other method is a single point on those of r²SCAN+rVV10. The nearest checks against measurements follow, for r²SCAN+rVV10. The polarisation by the tetragonal route, against spontaneous ones inferred from Y-doped HfO2 films: 12% off on 3 values (mark 20%). This met our marks. That polarisation, against √3 times the remanent one of (111) HfO2 films with Ce, Y or Zr: 2.1 times as large on 5 values (mark 20%); the changes are 46% off; 2 of 2 go the right way. This missed our marks. A remanent value counts only the part of a film that is polar and switches."], "members": [{"member": "Hf0.5Zr0.5O2", "r²SCAN+rVV10": 41.1, "r²SCAN": 39.1, "PBEsol": 41.0, "LDA": 41.7}, {"member": "HfO2", "r²SCAN+rVV10": 42.7, "r²SCAN": 40.7, "PBEsol": 42.4, "LDA": 44.6}, {"member": "ZrO2", "note": "The polar phase isn't kept in r²SCAN. Its own record lists a doubt. The cell that is listed as the polar phase is strongly distorted, and lies 26% of the way to the tetragonal phase.", "PBEsol": 39.9, "LDA": 40.3}]}, {"quantity": "the polarisation that reverses across the cation planes, in μC/cm²", "methods_and_checks": ["DFT, from structures that the learned potential PET-MAD proposed. Each semilocal functional has its own relaxations, and any other method is a single point on those of r²SCAN+rVV10. The nearest checks against measurements follow, for r²SCAN+rVV10. The polarisation by the tetragonal route, against spontaneous ones inferred from Y-doped HfO2 films: 12% off on 3 values (mark 20%). This met our marks. That polarisation, against √3 times the remanent one of (111) HfO2 films with Ce, Y or Zr: 2.1 times as large on 5 values (mark 20%); the changes are 46% off; 2 of 2 go the right way. This missed our marks. A remanent value counts only the part of a film that is polar and switches."], "members": [{"member": "Hf0.5Zr0.5O2", "r²SCAN+rVV10": 79.1, "r²SCAN": 79.8, "PBEsol": 79.0, "LDA": 79.7}, {"member": "HfO2", "r²SCAN+rVV10": 79.5, "r²SCAN": 80.2, "LDA": 79.7}, {"member": "ZrO2", "note": "The polar phase isn't kept in r²SCAN. Its own record lists a doubt. The cell that is listed as the polar phase is strongly distorted, and lies 26% of the way to the tetragonal phase.", "PBEsol": 80.0, "LDA": 83.6}]}]}